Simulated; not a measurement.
{"formula": "Co4InAs3", "space_group": "Imm2", "property": "relaxed structure and formation energy", "method": {"name": "r²SCAN", "program": "dft", "known_error": "On magnetic metals in our tests, it missed measured formation enthalpies by 0.08 eV per atom and volumes by 2% on average. Its competing phases and elements may have used any of our builds. Put on one zero, their energies agreed within 0.13 meV per atom in nine of ten, but about one magnetic run in fifty ended in another state."}, "notes": ["A learned potential took the relaxation's first steps, and DFT finished it. No distortion of lower symmetry was looked for, except any that an order of spins or orbitals brings, so the crystal may be unstable against one.", "The hull is built from a list of measured and predicted phases of these elements, in the same method. Most of those were relaxed by a learned potential and then loosely by DFT, which in a few left the potential's cell as it was.", "In our tests the cohesive energies of 22 transition metals missed by 0.4 eV per atom on average, and a compound carries its elements' errors in proportion.", "The states at the Fermi level are averaged over about 0.1 eV.", "A label such as Co1 counts that element's sites, in the structure's order.", "Our list of phases has no other structure of this formula, so none was compared.", "r²SCAN puts the magnetic metals Cr, Fe and Co too low in energy beside many of their compounds, so one that has been made can seem unstable, most of all where that element is among its competing phases. In our tests, the formation energies of CoSb, Co₂P, Zr₂Co, HfCo₂, FeGe, FeSi and Cr₃Si lay about 0.1 to 0.2 eV per atom above measured ones, but those of Pt's alloys with Cr or Fe (CrPt₃, FePt, FePt₃ and Fe₃Pt) lay about as far below.", "r²SCAN can give a metal moments that are too large, or that the real one lacks, and can choose the wrong order."], "values": {"formation_energy_eV_per_atom": -0.128, "energy_above_hull_meV_per_atom": 74, "cohesive_energy_eV_per_atom": 3.87, "band_gap_eV": 0.0, "states_at_fermi_level_per_eV_per_atom": 0.36, "unenhanced_sommerfeld_coefficient_mJ_per_K2_per_mol_of_atoms": 0.85, "density_g_per_cm3": 8.52, "volume_Å3_per_atom": 14.02, "magnetic_order": "antiferromagnetic", "kind_of_order_is_decided_in_this_method": true, "net_moment_μB_per_formula_unit": 0.0, "dimensions_of_bonding": 3, "is_polar": true, "nearest_neighbours_Å": {"Co–As": 2.26, "Co–In": 2.67}, "neighbours": {"Co1": "5 As (3 at 2.33 and 2 at 2.41 Å), 2 Co at 2.54 and 2.76 Å and 1 In at 2.70 Å", "Co2": "4 As (1 at 2.26, 2 at 2.40 and 1 at 2.41 Å), 1 Co at 2.54 Å and 2 In at 2.67 Å [CoAs₄, with angles of 92, 95, 102 and 156°]", "In": "6 Co (4 at 2.67 and 2 at 2.70 Å) and 4 As at 3.07 Å [4 more As at 3.43 to 3.51 Å]", "As1": "6 Co (2 at 2.26 and 4 at 2.33 Å)", "As2": "6 Co (1 at 2.33, 2 at 2.40 and 3 at 2.41 Å) and 2 In at 3.07 Å"}, "shortest_distances_of_other_pairs_Å": {"In–In": 3.47}, "lowest_mixture_of_other_formulas": [{"formula": "CoAs2", "space_group": "P2_1/c", "share_of_atoms": 0.375, "formation_energy_eV_per_atom": -0.277, "structure_is_from": "the Materials Project"}, {"formula": "Co", "share_of_atoms": 0.375}, {"formula": "InAs", "space_group": "F-43m", "share_of_atoms": 0.25, "formation_energy_eV_per_atom": -0.39, "structure_is_from": "the Materials Project"}], "energy_above_that_mixture_meV_per_atom": 74}, "structure": {"cell": {"a": 3.466, "b": 10.774, "c": 6.009}, "sites": [["Co", "4d", 0, 0.1282, 0], ["Co", "4d", 0, 0.3565, 0.1047], ["In", "2a", 0, 0, 0.387], ["As", "2b", 0, 0.5, 0.3787], ["As", "4d", 0, 0.2823, 0.727]], "relaxed_in": "r²SCAN", "before_relaxation": {"source": "a calculated one, made by putting other elements into a structure from the Materials Project or the Crystallography Open Database and relaxing it with the learned potential PET-OMat", "space_group": "Imm2", "cell": {"a": 3.453, "b": 11.053, "c": 6.012}, "sites": [["Co", "4d", 0, 0.1283, 0], ["Co", "4d", 0, 0.3545, 0.1113], ["In", "2a", 0, 0, 0.3923], ["As", "2b", 0, 0.5, 0.3816], ["As", "4d", 0, 0.2814, 0.73]]}}, "notes_on_the_results": {"notes": ["Through its 5 As, Co1 shares a face with 1 Co, edges with 5 Co and 1 In, and corners with 12 Co (Co–As–Co 114 to 144°) and 4 In. Through its 4 As, Co2 shares a face with 1 Co, edges with 2 Co and 1 In, and corners with 13 Co (Co–As–Co 86 to 129°) and 4 In. Through its 4 As, In shares edges with 4 Co and 2 In, and corners with 16 Co.", "The formation energy is relative to ferromagnetic fcc Co (lower in r²SCAN than its usual form), tetragonal In and black As (not its usual form)."]}, "run_times": {"relaxation_and_ground_state": ["r²SCAN single point (8 atoms, 96 k-points, spin-polarised): 3.2 min on 4 vCPUs (AMD EPYC).", "r²SCAN relaxation (8 atoms, 432 k-points, spin-polarised, 6 steps): 21 s on 16 vCPUs (AMD EPYC).", "r²SCAN single point, 4 runs (8 atoms, light settings): from 13 s (432 k-points) to 40 s (480 k-points, spin-polarised) on 4 vCPUs (AMD EPYC), summing to 1.8 min.", "r²SCAN single point, 17 runs (spin-polarised): from 13 s to 45 s (both of those: 16 atoms, 216 k-points, light settings) on 16 vCPUs (AMD EPYC), summing to 6.8 min.", "r²SCAN single point with band energies (16 atoms, 384 k-points, bands at 195 k-points, spin-polarised): 75 s on 16 vCPUs (AMD EPYC).", "Together these used 2.6 vCPU-hours."]}}